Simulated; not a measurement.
{"formula": "Ce3Ga3Ge2O10S3", "space_group": "Cc", "property": "relaxed structure and ground state", "method": {"name": "HSEsol", "program": "dft", "in_general": "The crystal is relaxed with density functional theory in a plane-wave PAW code, using HSEsol, a hybrid of PBEsol with a quarter of exact exchange at short range, with spin. DFT starts from a learned potential's guess (PET-MAD or PET-OMat) where that lies near the starting structure, and from the starting structure too where the guess goes far. A few collinear magnetic orders are tried wherever a moment survives, and the relaxation keeps the starting symmetry unless such an order lowers it. All this is at 0 K, for perfectly ordered crystals, without zero-point energy, spin–orbit coupling, a Hubbard U or long-range dispersion forces. Here r²SCAN relaxes each crystal first and searches its magnetic orders. HSEsol then relaxes it again on a coarser k-mesh, and its energy is corrected to the usual mesh by the change that r²SCAN shows between the two. In HSE06, where we tested it, that leaves an error of about 2 meV per atom in an insulator, and up to 20 in a metal. Where both functionals give a crystal no moments and a gap of over 0.15 eV, and r²SCAN shows that the coarser mesh displaces its structure, that is corrected in the same way.", "caveats": ["Elemental Ce has several states of the f electrons in HSEsol, and we haven't checked that the lowest is found. So a formation energy is less sure than usual.", "HSEsol keeps HSE06's screening length, which HSE06's authors chose partly by its agreement with 13 solids' measured band gaps, and this crystal may have been among them.", "The starting structure is from Yan et al., Dalton Transactions, 2025, doi:10.1039/d5dt01100k."]}, "notes": ["Ce's 4f electrons are in the valence. Functionals often place such levels poorly, and we haven't tested HSEsol on them.", "Elemental Ce has several states of the f electrons in HSEsol, and we haven't checked that the lowest is found. So a formation energy is less sure than usual."], "values": {"volume_Å3_per_atom": 15.22, "density_g_per_cm3": 5.36, "formation_energy_eV_per_atom": -2.353, "band_gap_eV": 2.87, "least_direct_gap_eV": 2.87, "magnetic_order": "ferromagnetic", "net_spin_moment_μB_per_formula_unit": 3.0, "largest_atomic_spin_moment_μB": 0.93}, "structure": {"cell": {"a": 10.057, "b": 17.246, "c": 7.37, "beta": 90.02}, "sites": [["Ce", "4a", 0, 0.016, 0], ["Ce", "4a", 0.0394, 0.3087, 0.9994], ["Ce", "4a", 0.0646, 0.3223, 0.4995], ["Ga", "4a", 0.0607, 0.4995, 0.249], ["Ga", "4a", 0.2748, 0.0952, 0.7462], ["Ga", "4a", 0.2763, 0.0957, 0.2514], ["Ge", "4a", 0.37, 0.3346, 0.2601], ["Ge", "4a", 0.37, 0.3346, 0.7367], ["O", "4a", 0.194, 0.0005, 0.2486], ["O", "4a", 0.2018, 0.3264, 0.7755], ["O", "4a", 0.2015, 0.3291, 0.2206], ["O", "4a", 0.3875, 0.3417, 0.4983], ["O", "4a", 0.4438, 0.4216, 0.7905], ["O", "4a", 0.4482, 0.4202, 0.2056], ["O", "4a", 0.458, 0.0887, 0.7461], ["O", "4a", 0.4592, 0.0883, 0.252], ["O", "4a", 0.4588, 0.2512, 0.2163], ["O", "4a", 0.4629, 0.2528, 0.7806], ["S", "4a", 0.1871, 0.491, 0.4991], ["S", "4a", 0.2064, 0.1563, 0.9987], ["S", "4a", 0.2294, 0.1667, 0.4989]], "relaxed_in": "HSEsol", "starting_structure": "a measured one, from a paper's table", "before_relaxation": {"space_group": "P-62c", "cell": {"a": 10.099, "c": 7.474}, "sites": [["Ce", "6h", 0.0232, 0.3805, 0.25], ["Ga", "6g", 0.8097, 0, 0], ["Ge", "4f", "1/3", "2/3", 0.0131], ["O", "2c", "1/3", "2/3", 0.25], ["O", "6g", 0.177, 0, 0], ["O", "12i", 0.1599, 0.5038, 0.5337], ["S", "6h", 0.014, 0.6902, 0.25]]}}, "notes_on_the_results": {"notes": ["Relaxed Ce₃Ga₃Ge₂O₁₀S₃: space group Cc, which is within 0.1 Å of space group Ama2, 42 atoms in the primitive cell, 15.22 Å³ per atom, 5.36 g/cm³", "The crystal began in space group P-62c with 42 atoms in the primitive cell, and lost some of that symmetry.", "Neighbours: Ce1 has 7 O at 2.30 to 2.71 Å and 2 S at 3.15 and 3.19 Å [1 more S at 3.91 Å]. Ce2 has 7 O (6 at 2.33 to 2.67 and 1 at 3.01 Å) and 2 S at 3.12 and 3.15 Å [1 more S at 3.76 Å]. Ce3 has 6 O at 2.30 to 2.64 Å and 2 S at 3.15 and 3.16 Å [1 more O at 3.26 Å]. Ga1, Ga2 and Ga3 have 2 O at 1.84 to 1.85 Å (112 to 113° apart) and 2 S at 2.24 to 2.25 Å [GaO₂S₂ tetrahedron, angles 104 to 114°]. Ge1 and Ge2 have 4 O at 1.72 to 1.77 Å [GeO₄, with angles of 97 to 117°]. O1, O7 and O8 have 2 Ga at 1.84 to 1.85 Å (127 to 128° apart) and 2 Ce at 2.64 to 2.71 Å. O2, O3, O5, O6, O9 and O10 have 1 Ge at 1.72 Å and 2 Ce at 2.30 to 2.49 Å. O4 has 2 Ge at 1.77 Å (166° apart) and 2 Ce at 2.70 and 3.01 Å. S1, S2 and S3 have 2 Ga at 2.24 to 2.25 Å (108 to 112° apart) and 2 Ce at 3.12 to 3.19 Å. The shortest Ga–Ga distance is 3.29 Å, Ce–Ge 3.38 Å, Ge–Ge 3.51 Å, Ce–Ga 3.57 Å and Ce–Ce 3.70 Å.", "Formation energy: −2.353 eV per atom, from fcc Ce (space group Fm-3m, ferromagnetic in the lowest state that our search found in HSEsol), α-Ga (space group Cmce), Ge (space group Fd-3m), O₂ molecules and orthorhombic S₈ (space group Fddd).", "Magnetism: undecided, since a doubled cell would be over our limit of 80 atoms, and so no order that alternates from cell to cell was tried. The results here are for the lowest order that was found without doubling the cell, which is ferromagnetic, with a net moment of 3.00 μB per formula unit (μ₀M = 0.109 T). That doubt is from r²SCAN's search. The moments within atomic spheres, whose radii are about 0.4 of each atom's shortest bond and so grow with it, are Ce1 0.93, Ce3 0.93, Ce2 0.93 μB. This order is the lowest that a search in r²SCAN found from 11 collinear starts. HSEsol didn't give both parallel and opposed spins in states that can be compared, so no energy between orders is given.", "The d or f electrons can settle in several states. Started from orbitals that a U had ordered, they end 24 meV per atom lower than from the usual start, before HSEsol moves any atom, and that state is given. The U itself isn't in the result.", "r²SCAN had relaxed the crystal to 15.68 Å³ per atom.", "Band gap (HSEsol): 2.87 eV, direct, at Γ. Both edges belong to the majority spin. On this structure r²SCAN's gap is 0.77 eV, and direct."]}, "run_times": {"this_calculation": ["The learned potential PET-MAD, first guess at the structure, which DFT may not use (42 atoms): 15 s on 4 vCPUs (AMD EPYC).", "r²SCAN single point, 16 runs (42 atoms, spin-polarised): from 56 s (36 k-points, light settings) to 20 min (72 k-points) on 16 vCPUs, summing to 2.2 h.", "r²SCAN single point, 2 runs (42 atoms): 99 s (36 k-points, light settings) and 5.0 min (2×2×2 k-mesh, spin-polarised) on 4 vCPUs (AMD EPYC).", "r²SCAN relaxation, 6 runs (42 atoms, spin-polarised): from 5.7 min (36 k-points, 8 steps) to 51 min (36 k-points, 17 steps) on 16 vCPUs, summing to 2.1 h.", "r²SCAN relaxation, with its SCF unconverged (42 atoms, 36 k-points, spin-polarised, 13 steps): 25 min on 16 vCPUs (AMD EPYC).", "HSEsol single point, 2 runs (42 atoms, 2×2×2 k-mesh, spin-polarised): 17 min each on 32 vCPUs (AMD EPYC).", "HSEsol single point (42 atoms, 12 k-points, spin-polarised): 45 min on 16 vCPUs (AMD EPYC).", "PBEsol+U single point, 2 runs (42 atoms, 6 k-points, spin-polarised): 72 s to 3.5 min each on 4 vCPUs (AMD EPYC).", "PBEsol+U search for the lowest filling of the orbitals (42 atoms, 6 k-points, spin-polarised, light settings): 2.3 min on 16 vCPUs (AMD EPYC).", "HSEsol relaxation (42 atoms, 2×2×2 k-mesh, spin-polarised, 11 steps): 1.7 h on 32 vCPUs (AMD EPYC).", "r²SCAN single point with band energies, with its SCF unconverged, 2 runs (42 atoms, 72 k-points, spin-polarised): 12 min (bands at 13 k-points) and 15 min (bands at 65 k-points) on 16 vCPUs (AMD EPYC).", "r²SCAN single point with band energies, 2 runs (42 atoms, 72 k-points, spin-polarised): 11 min (bands at 13 k-points) and 18 min (bands at 65 k-points) on 16 vCPUs (AMD EPYC).", "HSEsol single point, with its SCF unconverged (42 atoms, 12 k-points, spin-polarised): 3.0 min on 16 vCPUs (AMD EPYC).", "Together these used 179 vCPU-hours."]}}